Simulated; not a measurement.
{"formula": "Zr2ON2", "space_group": "P1", "property": "relaxed structure and formation energy", "method": {"name": "r²SCAN", "program": "dft", "known_error": "On compounds other than oxides and halides in our tests, it missed measured formation enthalpies by 0.06 eV per atom and volumes by 1.6% on average. Its competing phases and elements may have used any of our builds. Put on one zero, their energies agreed within 0.13 meV per atom in nine of ten, but about one magnetic run in fifty ended in another state."}, "notes": ["A learned potential took the relaxation's first steps, and DFT finished it. No distortion of lower symmetry was looked for, except any that an order of spins or orbitals brings, so the crystal may be unstable against one.", "The hull is built from a list of measured and predicted phases of these elements, in the same method. Most of those were relaxed by a learned potential and then loosely by DFT, which in a few left the potential's cell as it was.", "In our tests the cohesive energies of 22 transition metals missed by 0.4 eV per atom on average, and a compound carries its elements' errors in proportion.", "A label such as Zr1 counts that element's sites, in the structure's order.", "The formation energy is relative to ω-Zr (lower in r²SCAN than its usual form), O₂ molecules and N₂ molecules.", "The gap in r²SCAN is typically 20 to 30% too narrow, by our tests."], "structure": {"cell": {"a": 8.774, "b": 8.786, "c": 8.789, "alpha": 109.6, "beta": 109.26, "gamma": 109.44}, "sites": [["Zr", "1a", 0, 0, 0], ["Zr", "1a", 0.0034, 0.5023, 0.5086], ["Zr", "1a", 0.0374, 0.2762, 0.8171], ["Zr", "1a", 0.2107, 0.24, 0.5273], ["Zr", "1a", 0.24, 0.5199, 0.2684], ["Zr", "1a", 0.2491, 0.0203, 0.7968], ["Zr", "1a", 0.2895, 0.8143, 0.0406], ["Zr", "1a", 0.4708, 0.7875, 0.7543], ["Zr", "1a", 0.5005, 0.0689, 0.571], ["Zr", "1a", 0.5059, 0.5633, 0.0815], ["Zr", "1a", 0.5321, 0.2773, 0.3246], ["Zr", "1a", 0.719, 0.7393, 0.5372], ["Zr", "1a", 0.7426, 0.5329, 0.7813], ["Zr", "1a", 0.761, 0.031, 0.2987], ["Zr", "1a", 0.7841, 0.3137, 0.0376], ["Zr", "1a", 0.9555, 0.7693, 0.2472], ["O", "1a", 0.0234, 0.7522, 0.0228], ["O", "1a", 0.2209, 0.9876, 0.5156], ["O", "1a", 0.2674, 0.4945, 0.5251], ["O", "1a", 0.2957, 0.2985, 0.8167], ["O", "1a", 0.4847, 0.7979, 0.515], ["O", "1a", 0.526, 0.7949, 0.0152], ["O", "1a", 0.7369, 0.2526, 0.2378], ["O", "1a", 0.7844, 0.2876, 0.7727], ["N", "1a", 0.0084, 0.2571, 0.0565], ["N", "1a", 0.0272, 0.5784, 0.3054], ["N", "1a", 0.2119, 0.7554, 0.7563], ["N", "1a", 0.2399, 0.5606, 0.0448], ["N", "1a", 0.2827, 0.0712, 0.0581], ["N", "1a", 0.4766, 0.4832, 0.2741], ["N", "1a", 0.4798, 0.3012, 0.552], ["N", "1a", 0.5143, 0.0141, 0.3233], ["N", "1a", 0.5252, 0.061, 0.8295], ["N", "1a", 0.7062, 0.5154, 0.0116], ["N", "1a", 0.7158, 0.766, 0.7989], ["N", "1a", 0.7595, 0.8004, 0.3275], ["N", "1a", 0.7959, 0.5384, 0.5584], ["N", "1a", 0.9796, 0.2701, 0.5583], ["N", "1a", 0.9809, 0.9956, 0.7375], ["N", "1a", 0.9947, 0.0402, 0.2563]], "relaxed_in": "r²SCAN", "before_relaxation": {"source": "a calculated one from the Materials Project", "space_group": "P1", "cell": {"a": 8.778, "b": 8.791, "c": 8.793, "alpha": 109.6, "beta": 109.26, "gamma": 109.44}, "sites": [["Zr", "1a", 0, 0, 0], ["Zr", "1a", 0.0033, 0.5022, 0.5086], ["Zr", "1a", 0.0373, 0.2763, 0.8173], ["Zr", "1a", 0.2105, 0.24, 0.5274], ["Zr", "1a", 0.2403, 0.5201, 0.2686], ["Zr", "1a", 0.2492, 0.0204, 0.7967], ["Zr", "1a", 0.2891, 0.8143, 0.0405], ["Zr", "1a", 0.4707, 0.7875, 0.7544], ["Zr", "1a", 0.5004, 0.0688, 0.5708], ["Zr", "1a", 0.5058, 0.5633, 0.0814], ["Zr", "1a", 0.532, 0.2773, 0.3245], ["Zr", "1a", 0.7191, 0.7394, 0.5374], ["Zr", "1a", 0.7423, 0.5328, 0.7812], ["Zr", "1a", 0.7609, 0.0309, 0.2987], ["Zr", "1a", 0.7842, 0.3138, 0.0377], ["Zr", "1a", 0.9555, 0.7693, 0.2472], ["O", "1a", 0.0233, 0.7524, 0.0228], ["O", "1a", 0.2208, 0.9876, 0.5156], ["O", "1a", 0.2673, 0.4945, 0.5255], ["O", "1a", 0.2956, 0.2986, 0.8167], ["O", "1a", 0.4848, 0.7979, 0.5151], ["O", "1a", 0.5254, 0.7944, 0.0149], ["O", "1a", 0.7369, 0.2526, 0.2378], ["O", "1a", 0.7844, 0.2876, 0.7729], ["N", "1a", 0.0085, 0.2571, 0.0568], ["N", "1a", 0.0272, 0.5784, 0.3055], ["N", "1a", 0.2116, 0.7555, 0.7561], ["N", "1a", 0.2398, 0.5607, 0.045], ["N", "1a", 0.2827, 0.0713, 0.058], ["N", "1a", 0.4768, 0.4833, 0.2743], ["N", "1a", 0.4796, 0.3011, 0.5519], ["N", "1a", 0.5141, 0.014, 0.3231], ["N", "1a", 0.5253, 0.0611, 0.8295], ["N", "1a", 0.7062, 0.5155, 0.0117], ["N", "1a", 0.7156, 0.7659, 0.7988], ["N", "1a", 0.7594, 0.8004, 0.3275], ["N", "1a", 0.7958, 0.5383, 0.5585], ["N", "1a", 0.9793, 0.2699, 0.5583], ["N", "1a", 0.9808, 0.9957, 0.7376], ["N", "1a", 0.9946, 0.0402, 0.2562]]}}, "values": {"formation_energy_eV_per_atom": -2.402, "energy_above_hull_meV_per_atom": 0, "cohesive_energy_eV_per_atom": 7.16, "band_gap_eV": 2.1, "gap_is_direct": false, "least_direct_gap_eV": 2.2, "density_g_per_cm3": 5.76, "volume_Å3_per_atom": 13.06, "magnetic_order": "none", "dimensions_of_bonding": 3, "is_polar": true, "nearest_neighbours_Å": {"Zr–N": 2.08, "Zr–O": 2.13}, "neighbours": {"Zr1, Zr11 and Zr12": "5 N at 2.11 to 2.26 Å and 1 O at 2.22 to 2.32 Å", "Zr2, Zr5, Zr6, Zr13 and Zr14": "4 N at 2.08 to 2.23 Å and 2 O at 2.22 to 2.31 Å", "Zr3, Zr7, Zr10 and Zr16": "4 N at 2.10 to 2.26 Å and 2 O at 2.15 to 2.27 Å", "Zr4 and Zr8": "3 N at 2.09 to 2.22 Å and 3 O at 2.13 to 2.23 Å", "Zr9": "3 N (1 at 2.12, 1 at 2.16 and 1 at 2.24 Å) and 3 O (1 at 2.14, 1 at 2.16 and 1 at 2.21 Å)", "Zr15": "2 O at 2.13 and 2.26 Å and 4 N (3 at 2.15 and 1 at 2.28 Å)", "O1, O2, O3, O4, O5, O6, O7 and O8": "4 Zr at 2.13 to 2.32 Å", "N1, N3, N4, N5, N6, N7, N9, N10, N11, N13, N14, N15 and N16": "4 Zr at 2.08 to 2.26 Å", "N2 and N8": "4 Zr at 2.12 to 2.28 Å", "N12": "4 Zr (2 at 2.12, 1 at 2.16 and 1 at 2.19 Å)"}, "shortest_distances_of_other_pairs_Å": {"Zr–Zr": 3.23}, "lowest_mixture_of_other_formulas": [{"formula": "Zr3O3N2", "space_group": "Cm", "share_of_atoms": 0.533, "formation_energy_eV_per_atom": -2.903, "structure_is_from": "the Materials Project"}, {"formula": "Zr3N4", "space_group": "Pnma", "share_of_atoms": 0.467, "formation_energy_eV_per_atom": -1.806, "structure_is_from": "the Materials Project"}], "energy_above_that_mixture_meV_per_atom": -11}, "notes_on_the_results": {"notes": ["Through its 1 to 3 O and 3 to 5 N, each Zr shares edges with 6 Zr, and corners with 6 Zr (Zr–N/O–Zr 121 to 130°).", "No moments survive from a start with parallel spins.", "The band gap is indirect, from a point near k = (−0.47, 0.25, 0.48) to Γ. The least direct gap lies at Γ. Here k is in the reciprocal axes of the conventional cell."]}, "run_times": {"relaxation_and_ground_state": ["The learned potential PET-MAD, first guess at the structure, which DFT may not use (40 atoms): 14 s on 4 vCPUs (Intel Xeon).", "r²SCAN single point, 2 runs (40 atoms): 26 s (3×3×3 k-mesh, spin-polarised) and 34 s (96 k-points) on 16 vCPUs (AMD EPYC).", "r²SCAN relaxation (40 atoms, 3×3×3 k-mesh, 6 steps): 25 s on 16 vCPUs (AMD EPYC).", "r²SCAN single point with band energies, 3 runs (40 atoms, 3×3×3 k-mesh): from 18 s (bands at 22 k-points) to 63 s (bands at 120 k-points) on 16 vCPUs (AMD EPYC), summing to 99 s.", "Together these used 50 vCPU-minutes."]}}